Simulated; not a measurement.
{"formula": "Ni4GaSi", "space_group": "Pmc2_1", "property": "relaxed structure and formation energy", "method": {"name": "r²SCAN", "program": "dft", "known_error": "On alloys and other crystals with few anions or none in our tests, it missed measured formation enthalpies by 0.05 eV per atom and volumes by 1.5% on average. Its competing phases and elements may have used any of our builds. Put on one zero, their energies agreed within 0.13 meV per atom in nine of ten, but about one magnetic run in fifty ended in another state."}, "notes": ["A learned potential took the relaxation's first steps, and DFT finished it. No distortion of lower symmetry was looked for, except any that an order of spins or orbitals brings, so the crystal may be unstable against one.", "The hull is built from a list of measured and predicted phases of these elements, in the same method. Most of those were relaxed by a learned potential and then loosely by DFT, which in a few left the potential's cell as it was.", "In our tests the cohesive energies of 22 transition metals missed by 0.4 eV per atom on average, and a compound carries its elements' errors in proportion.", "The states at the Fermi level are averaged over about 0.1 eV.", "A label such as Ni1 counts that element's sites, in the structure's order.", "The formation energy is relative to ferromagnetic fcc Ni, α-Ga and diamond Si.", "Our list of phases has no other structure of this formula, so none was compared."], "structure": {"cell": {"a": 3.726, "b": 7.174, "c": 4.945}, "sites": [["Ni", "2a", 0, 0.0361, 0], ["Ni", "2a", 0, 0.3029, 0.3729], ["Ni", "2b", 0.5, 0.1754, 0.7039], ["Ni", "2b", 0.5, 0.4655, 0.1107], ["Ga", "2a", 0, 0.3617, 0.8474], ["Si", "2b", 0.5, 0.1435, 0.24]], "relaxed_in": "r²SCAN", "before_relaxation": {"source": "a guess, made by putting other elements into another crystal's structure, and relaxing or resizing it with learned potentials", "space_group": "Pmc2_1", "cell": {"a": 3.729, "b": 7.172, "c": 4.944}, "sites": [["Ni", "2a", 0, 0.0347, 0], ["Ni", "2a", 0, 0.3037, 0.3694], ["Ni", "2b", 0.5, 0.1749, 0.7044], ["Ni", "2b", 0.5, 0.4668, 0.106], ["Ga", "2a", 0, 0.3607, 0.8451], ["Si", "2b", 0.5, 0.1443, 0.2385]]}}, "values": {"formation_energy_eV_per_atom": -0.437, "energy_above_hull_meV_per_atom": 0, "cohesive_energy_eV_per_atom": 4.79, "band_gap_eV": 0.0, "states_at_fermi_level_per_eV_per_atom": 0.34, "unenhanced_sommerfeld_coefficient_mJ_per_K2_per_mol_of_atoms": 0.81, "density_g_per_cm3": 8.36, "volume_Å3_per_atom": 11.01, "magnetic_order": "none", "dimensions_of_bonding": 3, "is_polar": true, "nearest_neighbours_Å": {"Ni–Si": 2.28, "Ni–Ga": 2.38}, "neighbours": {"Ni1": "4 Si (2 at 2.34 and 2 at 2.60 Å), 1 Ga at 2.45 Å and 8 Ni at 2.51 to 2.66 Å", "Ni2": "2 Si at 2.28 Å, 3 Ga (1 at 2.38, 1 at 2.41 and 1 at 2.63 Å) and 8 Ni at 2.51 to 2.76 Å", "Ni3": "3 Si (1 at 2.30, 1 at 2.31 and 1 at 2.66 Å), 2 Ga at 2.40 Å and 8 Ni at 2.57 to 2.89 Å", "Ni4": "4 Ga (2 at 2.39 and 2 at 2.53 Å), 1 Si at 2.40 Å and 8 Ni at 2.52 to 2.89 Å", "Ga": "10 Ni at 2.38 to 2.63 Å", "Si": "10 Ni at 2.28 to 2.66 Å"}, "shortest_distances_of_other_pairs_Å": {"Ga–Si": 3.11, "Ga–Ga": 3.17, "Si–Si": 3.22}, "lowest_mixture_of_other_formulas": [{"formula": "Ni6GaSi2", "space_group": "Pm", "share_of_atoms": 0.692, "formation_energy_eV_per_atom": -0.472, "structure_is_from": "the Materials Project"}, {"formula": "Ni5Ga3", "space_group": "Cmmm", "share_of_atoms": 0.205, "formation_energy_eV_per_atom": -0.359, "structure_is_from": "the Materials Project"}, {"formula": "Ni6GaSi", "space_group": "P4/mmm", "share_of_atoms": 0.103, "formation_energy_eV_per_atom": -0.36, "structure_is_from": "the Materials Project"}], "energy_above_that_mixture_meV_per_atom": 0}, "notes_on_the_results": {"notes": ["The relaxed crystal is itself among the listed phases, one built by analogy with a form of Ni₄AlGe.", "No lower state came from starting with parallel spins."]}, "run_times": {"relaxation_and_ground_state": ["The learned potential PET-OMat, first guess at the structure, which DFT may not use (12 atoms): 13 s on 4 vCPUs (AMD EPYC).", "r²SCAN single point, 5 runs (12 atoms): from 16 s (240 k-points, light settings) to 36 s (630 k-points) on 4 vCPUs (AMD EPYC), summing to 2.2 min.", "r²SCAN relaxation (12 atoms, 280 k-points, 6 steps): 18 s on 16 vCPUs (AMD EPYC).", "r²SCAN single point with band energies (12 atoms, 336 k-points, bands at 294 k-points): 20 s on 16 vCPUs (AMD EPYC).", "Together these used 20 vCPU-minutes."]}}